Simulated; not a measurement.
{"formula": "Bi12GeO20", "space_group": "I23", "property": "the elastic constants, and the bulk, shear and Young's moduli, in a hybrid", "method": {"name": "small strains in a hybrid, starting from the crystal as relaxed in PBE0", "program": "dft", "run_in": "PBE0", "as_run": ["The DFT code strained the relaxed crystal in PBE0. Its stresses are corrected for a coarse k-mesh by runs of r²SCAN."], "in_general": "The crystal is strained slightly along each independent direction, in the hybrid that relaxed it and its own magnetic order. Each cell's atoms are relaxed on a coarse k-mesh, and r²SCAN's change of stress on a fine one corrects for that, except in a magnetic or correlated insulator, or where a strain nearly closes r²SCAN's gap. The moduli are Hill's means at 0 K. The DFT code relaxes the crystal and each strained cell's atoms, and gives the stresses. Our own scripts combine them and fit the constants."}, "notes": ["The DFT code strained the relaxed crystal in PBE0. Its stresses are corrected for a coarse k-mesh by runs of r²SCAN."], "values": {"bulk_modulus_in_GPa": 58, "shear_modulus_in_GPa": 30, "Young's_modulus_in_GPa": 76}, "structure": {"cell": {"a": 10.209}, "sites": [["Bi", "24f", 0.0176, 0.1766, 0.6817], ["Ge", "2a", 0, 0, 0], ["O", "8c", 0.1, 0.1, 0.1], ["O", "8c", 0.3061, 0.3061, 0.3061], ["O", "24f", 0.0135, 0.3658, 0.2553]], "relaxed_in": "PBE0", "starting_structure": "a measured one from the Crystallography Open Database"}, "notes_on_the_results": {"notes": ["Elastic constants in GPa (atoms relaxed under strains of about 1%): C₁₁ = 121, C₁₂ = 26.6, C₄₄ = 21.6.", "A polycrystal, by Hill's mean: bulk modulus 58.0 GPa, shear modulus 29.7 GPa, Young's modulus 76.1 GPa, Poisson's ratio 0.28.", "Held at the hybrid's lattice and not its own, and with its atoms relaxed, r²SCAN gives a bulk modulus of 60.4 GPa and a shear modulus of 32.0 GPa."]}, "run_times": {"this_calculation": ["r²SCAN relaxation in a fixed cell for the elastic constants, 3 runs (33 atoms, 32 k-points): from 45 s (7 steps) to 2.8 min (10 steps) on 16 vCPUs (AMD EPYC), summing to 5.5 min.", "PBE0 relaxation in a fixed cell for the elastic constants, 2 runs (33 atoms, 2×2×2 k-mesh): 6.6 min (6 steps) and 9.3 min (9 steps) on 16 vCPUs (AMD EPYC).", "r²SCAN single point for the elastic constants, 2 runs (33 atoms, 2×2×2 k-mesh): 14 to 23 s each on 4 vCPUs (AMD EPYC).", "r²SCAN single point for the elastic constants, 2 runs (33 atoms, 32 k-points): 10 to 11 s each on 16 vCPUs (AMD EPYC).", "Together these used 5.8 vCPU-hours."]}}